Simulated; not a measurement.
{"formula": "MgIr4B4", "space_group": "P4_2/n", "property": "plasma frequency and Fermi velocity", "method": {"name": "r²SCAN", "program": "The DFT code and BoltzTraP2 26.3.1", "known_error": "In our tests on 28 metals, its plasma frequencies missed the measured ones by 13% in the median and were mostly too high, most of all in the magnets Fe and FeSn, at 1.7 and 2.6 times the measured."}, "notes": ["BoltzTraP2 interpolated the bands from 336 irreducible k-points. The sums over the Fermi surface are at 300 K, without spin–orbit coupling. The plasma frequency is Drude's, unscreened. All electrons are taken to have one mean free path λ, which isn't calculated. Correlations that make electrons heavier are left out."], "structure": {"origin_choice": 2, "cell": {"a": 7.448, "c": 4.089}, "sites": [["Mg", "2a", 0.25, 0.25, 0.25], ["Ir", "8g", 0.0963, 0.6354, 0.6396], ["B", "8g", 0.0413, 0.9118, 0.6369]], "relaxed_in": "r²SCAN", "starting_structure": "a calculated one from the Alexandria database"}, "values": {"plasma_frequency_eV": 3.01, "rms_fermi_velocity_1e5_m_per_s": 3.01, "resistivity_times_mean_free_path_1e-16_ohm_m2": 18.0, "lowest_plasma_frequency_eV": 2.06, "highest_plasma_frequency_eV": 4.32, "resistivity_times_mean_free_path_along_best_axis_1e-16_ohm_m2": 8.9, "resistivity_times_mean_free_path_along_worst_axis_1e-16_ohm_m2": 36.6}, "ground_state": {"method": "r²SCAN", "program": "dft", "energy_above_hull_meV_per_atom": 23, "magnetic_order": "none"}, "notes_on_the_results": {"notes": ["The plasma frequency is 2.06 eV in the ab plane and 4.32 along c, with a root mean square of 3.01. On their own k-mesh, these sums have 0.48 states per eV and atom at the Fermi level.", "The resistivity times λ is 36.6 × 10⁻¹⁶ Ω m² in the ab plane and 8.90 along c, with a harmonic mean of 18.0."]}, "run_times": {"this_property": ["r²SCAN single point with band energies, 5 runs (18 atoms, 192 k-points): from 20 s (bands at 56 k-points) to 35 s (bands at 320 k-points) on 16 vCPUs (Intel Xeon), summing to 2.3 min.", "BoltzTraP2, band interpolation and Boltzmann transport, 3 runs (18 atoms, 5 bands): from 4 s (56 irreducible k-points) to 4 s (336 irreducible k-points) on 4 vCPUs (AMD EPYC), summing to 12 s.", "Together these used 38 vCPU-minutes."]}}